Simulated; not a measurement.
{"formula": "Rb6O2BrCl", "space_group": "Cmmm", "property": "band gap", "method": {"name": "HSE06, without phonons or spin–orbit coupling, but for the values that name the coupling", "program": "dft", "known_error": "In our tests on 150 semiconductors to which it gave 1 to 4 eV, HSE06 missed the measured gap by 0.3 eV on average, and was up to about 1 eV too narrow in ionic ones."}, "structure": {"cell": {"a": 10.551, "b": 10.544, "c": 5.56}, "sites": [["Rb", "4e", 0.25, 0.25, 0], ["Rb", "4h", 0.3156, 0, 0.5], ["Rb", "4j", 0, 0.1912, 0.5], ["O", "4f", 0.25, 0.25, 0.5], ["Br", "2a", 0, 0, 0], ["Cl", "2b", 0.5, 0, 0]], "relaxed_in": "r²SCAN+rVV10", "starting_structure": "a calculated one, made by putting other elements into a structure from the Materials Project or the Crystallography Open Database and relaxing it with the learned potential PET-OMat"}, "values": {"band_gap_eV": 1.84, "gap_type": "direct", "valence_top_at": "Γ", "conduction_bottom_at": "Γ", "least_direct_gap_eV": 1.84, "band_gap_with_spin_orbit_eV": 1.85}, "ground_state": {"method": "r²SCAN+rVV10", "program": "dft", "energy_above_hull_meV_per_atom": 30, "band_gap_eV": 0.96, "magnetic_order": "none"}, "notes_on_the_results": {"notes": ["The gap with spin–orbit coupling is HSE06's, plus the 0.01 eV that the coupling adds to the gap in r²SCAN on this structure."]}, "run_times": {"this_property": ["HSE06 single point with band energies (10 atoms, 54 k-points, bands at 3 k-points): 30 s on 16 vCPUs (Intel Xeon).", "r²SCAN single point, 2 runs (10 atoms): 6 s (36 k-points) and 11 s (128 k-points) on 4 vCPUs.", "r²SCAN single point with band energies, 2 runs (10 atoms, 36 k-points): 14 s (bands at 53 k-points) and 15 s (bands at 4 k-points) on 4 vCPUs (Intel Xeon).", "r²SCAN+SOC single point with band energies (10 atoms, 36 k-points, with a search for the band edges over many further k-points): 7 s on 16 vCPUs (AMD EPYC).", "Together these used 13 vCPU-minutes.", "Of these, the runs added for a study of the band edges with spin–orbit coupling (methods run: r²SCAN, r²SCAN+SOC) used 4.9 vCPU-minutes.", "A calculation may also rest on runs that weren't added for it."]}}